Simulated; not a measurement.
{"formula": "CaFeCoC2", "space_group": "I-4m2", "property": "Mössbauer parameters", "of": {"nucleus": "57Fe"}, "method": {"name": "r²SCAN", "program": "dft", "known_error": "In our tests its isomer shifts missed 37 measured ones by 0.07 mm/s on average, and its splittings were typically a quarter off, but far more in FeSi, FeP and FeSe and where d orbitals are nearly degenerate."}, "notes": ["The parameters are for atoms at rest. Velocities are for the γ ray of 14.41 keV. The splitting has the sign of eQVzz, for the excited level's tabulated quadrupole moment Q of +160 mb (Stone, IAEA, INDC(NDS)-0833, 2021).", "The isomer shift is against α-iron, at room temperature, from the density at the nucleus by a straight line that is fitted to the measured shifts of 37 sites.", "The remaining notes are on the crystal's structure and ground state.", "r²SCAN puts the magnetic metals Cr, Fe and Co too low in energy beside many of their compounds, so one that has been made can seem unstable, most of all where that element is among its competing phases."], "structure": {"cell": {"a": 3.397, "c": 9.965}, "sites": [["Ca", "2a", 0, 0, 0], ["Fe", "2c", 0, 0.5, 0.25], ["Co", "2d", 0, 0.5, 0.75], ["C", "4e", 0, 0, 0.3359]], "relaxed_in": "r²SCAN", "starting_structure": "a calculated one from the Alexandria database"}, "values": {"sites": {"Fe": {"isomer_shift_mm_per_s": -0.07, "quadrupole_splitting_mm_per_s": 0.42, "Vzz_1e21_V_per_m2": 2.53, "asymmetry": 0, "Vzz_axis": "along c"}}}, "ground_state": {"method": "r²SCAN", "program": "dft", "energy_above_hull_meV_per_atom": 213, "magnetic_order": "none"}, "notes_on_the_results": {"notes": ["By Löwdin's projections, Fe's d orbitals hold 6.88 electrons, and dxy + dx²−y² − (dxz + dyz)/2 − dz² is −0.26, with z along the axis of Vzz. These counts move charge from anions to cations, so they compare only between sites with like neighbours, and to about 0.03 electron. A positive imbalance makes Vzz more positive, but uneven p orbitals, which aren't counted, often outweigh it."]}, "run_times": {"this_property": ["r²SCAN single point with electric field gradients, 2 runs (5 atoms): 16 s (3,200 k-points) and 40 s (6,912 k-points) on 4 vCPUs (AMD EPYC).", "r²SCAN single point (5 atoms, 1,600 k-points): 12 s on 4 vCPUs (AMD EPYC).", "Together these used 4.5 vCPU-minutes."]}}